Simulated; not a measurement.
{"formula": "CdGa4Sb4Se", "space_group": "R3m", "property": "self-trapping of a carrier as a small polaron", "of": {"carrier": "hole"}, "method": {"name": "r²SCAN+rVV10 supercell at one k-point, searched from several distortions in PBEsol, with the carrier's self-interaction avoided by taking its energy from an orbital of the distorted, neutral cell and its forces from a run with a twentieth of it", "program": "VASP 6.6.1, with our DFT code for the permittivities", "known_error": "In 34 cases in oxides and halides, of which only three were free holes, it agreed with measurement on whether a carrier traps itself."}, "notes": ["Only a few of the crystal's bonds and sites were distorted, so a trap elsewhere isn't ruled out.", "The values leave out spin–orbit coupling.", "The remaining notes are on the crystal's structure and ground state.", "The ground state's two gaps alone don't show whether spin–orbit coupling has inverted the bands.", "With spin–orbit coupling a gap in r²SCAN+rVV10 is usually too narrow, unless the bands are inverted, so it needn't be nearer the real one than the gap without."], "caution": "The crystal's structure or ground state is in some doubt; see the notes after the results.", "values": {"trapping_energy_eV": 0.0}, "structure": {"cell": {"a": 4.312, "c": 53.007}, "sites": [["Cd", "3a", 0, 0, 0], ["Ga", "3a", 0, 0, 0.1981], ["Ga", "3a", 0, 0, 0.3986], ["Ga", "3a", 0, 0, 0.5979], ["Ga", "3a", 0, 0, 0.7982], ["Sb", "3a", 0, 0, 0.1481], ["Sb", "3a", 0, 0, 0.5479], ["Sb", "3a", 0, 0, 0.7481], ["Sb", "3a", 0, 0, 0.9478], ["Se", "3a", 0, 0, 0.3526]], "relaxed_in": "r²SCAN+rVV10", "starting_structure": "a calculated one, made by putting other elements into a structure from the Materials Project or the Crystallography Open Database and relaxing it with the learned potential PET-OMat"}, "ground_state": {"method": "r²SCAN+rVV10", "program": "our DFT code", "energy_above_hull_meV_per_atom": 7, "magnetic_order": "none"}, "notes_on_the_results": {"notes": ["The supercell has 70 atoms, and its images lie 11.4 Å apart. In that cell, at one mean-value k-point, away from Γ, VASP relaxed four starting distortions with PBEsol, in which none bound the hole, and then the likeliest of them with r²SCAN+rVV10. In r²SCAN+rVV10, at that k-point, the undistorted cell's highest filled orbital is 62% on Sb and 34% on Ga, counting only what lies within spheres about the atoms.", "No self-trapped hole was found. From the likeliest starting structure it spread too far to count as localised in both functionals, even when the forces that it exerts on the atoms were artificially increased. So the trapping energy is given as 0. A large polaron, wider than the cell, isn't ruled out.", "A starting distortion around a single atom was calculated for Sb, Ga and Se, and for no other element. A lower state may have been missed, since the starting structures covered two of the four sites of Sb and one of the four sites of Ga.", "The remaining notes are on the crystal's structure and ground state.", "In r²SCAN+rVV10, a gap as narrow as this crystal's is often half the real one, or less."]}, "run_times": {"this_property": ["Our DFT code, r²SCAN single point, 2 runs (10 atoms): 5 s (49 k-points) and 10 s (169 k-points) on 4 vCPUs (AMD EPYC 9R45).", "Our DFT code, r²SCAN single point with band energies, 2 runs (10 atoms, 100 k-points): 11 s (bands at 20 k-points) and 19 s (bands at 55 k-points) on 4 vCPUs.", "Our DFT code, r²SCAN DFPT permittivity and Born charges with their ground state (10 atoms, 25 k-points): 5.5 min on 4 vCPUs (AMD EPYC).", "Our DFT code, r²SCAN DFPT Γ-point phonons with their ground state (10 atoms, 25 k-points): 6.0 min on 16 vCPUs (AMD EPYC)."]}}